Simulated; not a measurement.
{"formula": "Ti2Ir5AlB2", "space_group": "P4/mbm", "property": "a calculation that gave no result", "of": {"calculation": "a Mössbauer calculation", "settings": {"element": "Ir"}}, "method": {"name": "a Mössbauer calculation, for the crystal as relaxed in r²SCAN", "program": "dft"}, "caution": "The crystal's structure or ground state is in some doubt; see the notes after the results.", "structure": {"cell": {"a": 9.176, "c": 3.039}, "sites": [["Ti", "4g", 0.1758, 0.6758, 0], ["Ir", "2c", 0, 0.5, 0.5], ["Ir", "8j", 0.0714, 0.2143, 0.5], ["Al", "2a", 0, 0, 0], ["B", "4g", 0.3759, 0.8759, 0]], "relaxed_in": "r²SCAN", "starting_structure": "a calculated one from the Alexandria database"}, "ground_state": {"method": "r²SCAN", "program": "dft", "energy_above_hull_meV_per_atom": 71, "magnetic_order": "antiferromagnetic", "kind_of_order_is_decided_in_this_method": false}, "notes_on_the_results": {"notes": ["The electrons settled in another state when they were calculated again.", "The remaining notes are on the crystal's structure and ground state.", "The magnetic order is undecided, since the lowest states are too close to rank with confidence. DFT often gives a metal weak moments that the real one lacks, so this one's may not be real."]}, "run_times": {"this_calculation": ["r²SCAN single point with electric field gradients, 2 runs (20 atoms, 352 k-points, spin-polarised, 800 eV cutoff): 8.3 to 17 min each on 16 vCPUs."]}}